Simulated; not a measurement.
{"formula": "ScCo4Pd", "space_group": "F-43m", "property": "relaxed structure and formation energy", "method": {"name": "r²SCAN", "program": "dft", "known_error": "On magnetic metals in our tests, it missed measured formation enthalpies by 0.08 eV per atom and volumes by 2% on average. Its competing phases and elements may have used any of our builds. Put on one zero, their energies agreed within 0.13 meV per atom in nine of ten, but about one magnetic run in fifty ended in another state."}, "notes": ["A learned potential took the relaxation's first steps, and DFT finished it. No distortion of lower symmetry was looked for, except any that an order of spins or orbitals brings, so the crystal may be unstable against one.", "The hull is built from a list of measured and predicted phases of these elements, in the same method. Most of those were relaxed by a learned potential and then loosely by DFT, which in a few left the potential's cell as it was.", "In our tests the cohesive energies of 22 transition metals missed by 0.4 eV per atom on average, and a compound carries its elements' errors in proportion.", "The states at the Fermi level are averaged over about 0.1 eV.", "The formation energy is relative to hcp Sc (ferromagnetic in r²SCAN, unlike the real metal; the moments lower that metal by about 40 meV per Sc atom), ferromagnetic fcc Co (lower in r²SCAN than its usual form) and fcc Pd (ferromagnetic in r²SCAN, unlike the real metal; the moments lower that metal by about 10 meV per Pd atom).", "Our list of phases has no other structure of this formula, so none was compared.", "r²SCAN puts the magnetic metals Cr, Fe and Co too low in energy beside many of their compounds, so one that has been made can seem unstable, most of all where that element is among its competing phases. In our tests, the formation energies of CoSb, Co₂P, Zr₂Co, HfCo₂, FeGe, FeSi and Cr₃Si lay about 0.1 to 0.2 eV per atom above measured ones, but those of Pt's alloys with Cr or Fe (CrPt₃, FePt, FePt₃ and Fe₃Pt) lay about as far below.", "r²SCAN can give a metal moments that are too large, or that the real one lacks, and can choose the wrong order."], "structure": {"cell": {"a": 6.786}, "sites": [["Sc", "4a", 0, 0, 0], ["Co", "16e", 0.6256, 0.6256, 0.6256], ["Pd", "4c", 0.25, 0.25, 0.25]], "relaxed_in": "r²SCAN", "before_relaxation": {"source": "a calculated one from the Alexandria database", "space_group": "F-43m", "cell": {"a": 6.815}, "sites": [["Sc", "4a", 0, 0, 0], ["Co", "16e", 0.6246, 0.6246, 0.6246], ["Pd", "4c", 0.25, 0.25, 0.25]]}}, "values": {"formation_energy_eV_per_atom": -0.213, "energy_above_hull_meV_per_atom": 90, "cohesive_energy_eV_per_atom": 4.72, "band_gap_eV": 0.0, "states_at_fermi_level_per_eV_per_atom": 0.92, "unenhanced_sommerfeld_coefficient_mJ_per_K2_per_mol_of_atoms": 2.16, "density_g_per_cm3": 8.23, "volume_Å3_per_atom": 13.02, "magnetic_order": "ferromagnetic", "kind_of_order_is_decided_in_this_method": true, "net_moment_μB_per_formula_unit": 6.7, "dimensions_of_bonding": 3, "is_polar": false, "nearest_neighbours_Å": {"Co–Co": 2.39, "Co–Pd": 2.81, "Sc–Co": 2.81}, "neighbours": {"Sc": "12 Co at 2.81 Å and 4 Pd at 2.94 Å", "Co": "6 Co (3 at 2.39 and 3 at 2.41 Å), 3 Sc at 2.81 Å and 3 Pd at 2.81 Å [icosahedron]", "Pd": "12 Co at 2.81 Å and 4 Sc at 2.94 Å"}, "lowest_mixture_of_other_formulas": [{"formula": "Co", "share_of_atoms": 0.667}, {"formula": "ScPd", "space_group": "Pm-3m", "share_of_atoms": 0.333, "formation_energy_eV_per_atom": -0.908, "structure_is_from": "the Materials Project"}], "energy_above_that_mixture_meV_per_atom": 90}, "run_times": {"relaxation_and_ground_state": ["The learned potential PET-OMat, first guess at the structure, which DFT may not use (6 atoms): 12 s on 4 vCPUs (AMD EPYC).", "r²SCAN single point, 2 runs (6 atoms, spin-polarised): 19 s (5×5×5 k-mesh) and 41 s (8×8×8 k-mesh, light settings) on 4 vCPUs (Intel Xeon).", "r²SCAN relaxation (6 atoms, 8×8×8 k-mesh, spin-polarised, 5 steps): 39 s on 4 vCPUs (Intel Xeon).", "r²SCAN relaxation, 2 runs (12 atoms, 256 k-points, spin-polarised): 18 s (8 steps) and 38 s (9 steps) on 16 vCPUs (Intel Xeon).", "r²SCAN single point, 9 runs: from 7 s (6 atoms, 8×8×8 k-mesh, light settings) to 73 s (12 atoms, 256 k-points, spin-polarised, light settings) on 4 vCPUs (Intel Xeon), summing to 6.5 min.", "r²SCAN single point, 2 runs (12 atoms, spin-polarised): 21 s (500 k-points) and 22 s (578 k-points) on 16 vCPUs (Intel Xeon).", "r²SCAN single point with band energies (6 atoms, 11×11×11 k-mesh, bands at 108 k-points, spin-polarised): 36 s on 4 vCPUs (Intel Xeon).", "Together these used 62 vCPU-minutes."]}}